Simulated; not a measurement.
{"formula": "RbTl2CdCl5", "space_group": "Immm", "property": "effective masses", "method": {"name": "r²SCAN+rVV10 without spin–orbit coupling or phonons, as the bare bands' conductivity masses, averaged over each edge's carriers at 300 K", "program": "The DFT code and BoltzTraP2 26.3.1", "known_error": "In our tests against HSE06 with spin–orbit coupling, r²SCAN's mean masses were 8% off for the electrons of 12 semiconductors and 13% off for the holes of nine, which were mostly too light."}, "notes": ["A carrier's mass is the harmonic mean over directions.", "The distance to the next band is the least at one k-point, among the states within 0.1 eV of the edge.", "Spin–orbit coupling on its heavy atoms can change the masses markedly.", "Coordinates of k are in the reciprocal axes of the conventional cell.", "The remaining notes are on the crystal's structure and ground state.", "Without spin–orbit coupling, the gap in r²SCAN+rVV10 of a halide of Tl or Pb is typically about 10% too narrow.", "With spin–orbit coupling a gap in r²SCAN+rVV10 is usually too narrow, so it needn't be nearer the real one than the gap without."], "values": {"electron_mass_mₑ": 0.39, "electron_masses_by_direction_mₑ": {"along c": 0.28, "along b": 0.43, "along a": 0.54}, "electron_density_of_states_mass_mₑ": 0.4, "effective_density_of_conduction_states_at_300_K_per_cm3": 6.3e+18, "conduction_bottom_at": "zone-boundary point k = (0, 0, 1)", "distance_to_the_next_conduction_band_eV": 0.74, "hole_mass_mₑ": 0.83, "hole_masses_by_direction_mₑ": {"along c": 0.4, "along b": 1.1, "along a": 6.6}, "hole_density_of_states_mass_mₑ": 2.2, "effective_density_of_valence_states_at_300_K_per_cm3": 8.3e+19, "valence_top_at": "near k = (0, 0.29, 1)", "distance_to_the_next_valence_band_eV": 0.61}, "structure": {"cell": {"a": 5.047, "b": 7.292, "c": 15.129}, "sites": [["Rb", "2a", 0, 0, 0], ["Tl", "4j", 0.5, 0, 0.2928], ["Cd", "2c", 0.5, 0.5, 0], ["Cl", "2d", 0.5, 0, 0.5], ["Cl", "8l", 0, 0.2506, 0.3752]], "relaxed_in": "r²SCAN+rVV10", "starting_structure": "a calculated one from the Alexandria database"}, "ground_state": {"method": "r²SCAN+rVV10", "program": "dft", "energy_above_hull_meV_per_atom": 47, "magnetic_order": "none"}, "run_times": {"this_property": ["r²SCAN+rVV10 single point with band energies, 2 runs (9 atoms, 48 k-points): 5 s (bands at 1 k-point) and 7 s (bands at 42 k-points) on 4 vCPUs (AMD EPYC).", "r²SCAN+rVV10 single point with band energies, 5 runs (9 atoms, 48 k-points): from 6 s (bands at 229 k-points) to 16 s (bands at 249 k-points) on 16 vCPUs, summing to 44 s.", "BoltzTraP2, band interpolation and Boltzmann transport (9 atoms, 3 bands, 733 irreducible k-points): 18 s on 4 vCPUs (AMD EPYC).", "Together these used 14 vCPU-minutes."]}}